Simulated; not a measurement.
{"formula": "Y2BiAs", "space_group": "R-3m", "property": "plasma frequency and Fermi velocity", "method": {"name": "r²SCAN+rVV10", "program": "The DFT code and BoltzTraP2 26.3.1", "known_error": "In our tests on 28 metals, its plasma frequencies missed the measured ones by 13% in the median and were mostly too high, most of all in the magnets Fe and FeSn, at 1.7 and 2.6 times the measured."}, "notes": ["BoltzTraP2 interpolated the bands from 213 irreducible k-points. The sums over the Fermi surface are at 300 K, without spin–orbit coupling. The plasma frequency is Drude's, unscreened. All electrons are taken to have one mean free path λ, which isn't calculated. Correlations that make electrons heavier are left out."], "structure": {"cell": {"a": 4.248, "c": 21.178}, "sites": [["Y", "6c", 0, 0, 0.2427], ["Bi", "3a", 0, 0, 0], ["As", "3b", 0, 0, 0.5]], "relaxed_in": "r²SCAN+rVV10", "starting_structure": "a calculated one from the Alexandria database"}, "values": {"plasma_frequency_eV": 2.39, "rms_fermi_velocity_1e5_m_per_s": 6.9, "resistivity_times_mean_free_path_1e-16_ohm_m2": 60.1, "lowest_plasma_frequency_eV": 2.23, "highest_plasma_frequency_eV": 2.46, "resistivity_times_mean_free_path_along_best_axis_1e-16_ohm_m2": 57.2, "resistivity_times_mean_free_path_along_worst_axis_1e-16_ohm_m2": 66.8}, "ground_state": {"method": "r²SCAN+rVV10", "program": "dft", "energy_above_hull_meV_per_atom": 30, "magnetic_order": "none"}, "notes_on_the_results": {"notes": ["The plasma frequency is 2.46 eV in the ab plane and 2.23 along c, with a root mean square of 2.39. On their own k-mesh, these sums have 0.13 states per eV and atom at the Fermi level.", "The resistivity times λ is 57.2 × 10⁻¹⁶ Ω m² in the ab plane and 66.8 along c, with a harmonic mean of 60.1.", "The remaining notes are on the crystal's structure and ground state.", "Spin–orbit coupling takes the ground state's density of states at the Fermi level from 0.13 to 0.16 per eV per atom."]}, "run_times": {"this_property": ["r²SCAN+rVV10 single point with band energies, 2 runs (4 atoms, 500 k-points): 10 s (bands at 98 k-points) and 10 s (bands at 213 k-points) on 4 vCPUs (AMD EPYC).", "r²SCAN+rVV10 single point with band energies (4 atoms, 500 k-points, bands at 320 k-points): 7 s on 16 vCPUs (AMD EPYC).", "BoltzTraP2, band interpolation and Boltzmann transport, 2 runs (4 atoms, 4 bands): 7 s (98 irreducible k-points) and 7 s (213 irreducible k-points) on 4 vCPUs (AMD EPYC).", "Together these used 4.1 vCPU-minutes."]}}